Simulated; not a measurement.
{"formula": "CrTiMoO6", "space_group": "P4_2nm", "property": "electronic permittivity and Born charges", "method": {"name": "HSE06 perturbation theory, with the ions held, on the structure from r²SCAN+U (U = 1 eV on Cr, 1.4 eV on Ti and 2.7 eV on Mo), in its magnetic order", "program": "dft", "known_error": "In our tests of HSE06 on 15 magnetic insulators, beside four in which it gave no value or didn't finish, the electronic permittivity was typically 6% from the measured one, and no crystal's mean error was much over 10%, except in two compounds of Eu, whose values were 20 and 51% too high, but no tested crystal had a moment on a 4d or 5d metal."}, "notes": ["The indices and the reflectance, at normal incidence, hold well below the gap and above the vibrations, and the polarisability is by Clausius and Mossotti's relation. A single permittivity is a mean over directions, and the single index and the reflectance follow from the mean electronic permittivity. The principal indices are listed lowest first, and the birefringence is their spread.", "Tensors have x along a and y in the plane of a and b, and a Born tensor is that of the atom at its site's listed position, with a row for each direction of the field. An element's sites are numbered in the structure's order.", "The structure's stability wasn't tested in HSE06.", "The remaining notes are on the crystal's structure and ground state.", "The gap in r²SCAN+U may be too narrow, but a U on Mo or W can also open a gap in a crystal that is really a metal.", "r²SCAN+U can choose the wrong magnetic order, or give one to a crystal that really has none."], "caution": "Some of these results are doubtful; see the notes after them.", "structure": {"cell": {"a": 4.568, "c": 9.087}, "sites": [["Cr", "2a", 0, 0, 0], ["Ti", "2a", 0, 0, 0.3379], ["Mo", "2a", 0, 0, 0.667], ["O", "4c", 0.1961, 0.1961, 0.4954], ["O", "4c", 0.1963, 0.1963, 0.8331], ["O", "4c", 0.2014, 0.2014, 0.1662]], "relaxed_in": "r²SCAN+U (U = 1 eV on Cr, 1.4 eV on Ti and 2.7 eV on Mo)", "starting_structure": "a calculated one from the Alexandria database"}, "values": {"electronic_permittivity": 6.59, "refractive_index": 2.57, "principal_refractive_indices": [2.523, 2.523, 2.652], "birefringence": 0.129, "reflectance_below_the_gap": 0.193, "electronic_polarisability_Å3_per_formula_unit": 14.7, "electronic_permittivity_tensor": [[6.36, 0, 0], [0, 6.36, 0], [0, 0, 7.03]], "born_charges_e": [{"site": "Cr", "mean": 3.69, "tensor": [[3.61, -0.38, 0], [-0.38, 3.61, 0], [0, 0, 3.85]]}, {"site": "Ti", "mean": 6.61, "tensor": [[6.36, -0.85, 0], [-0.85, 6.36, 0], [0, 0, 7.12]]}, {"site": "Mo", "mean": 7.37, "tensor": [[7.12, -1.9, 0], [-1.9, 7.12, 0], [0, 0, 7.88]]}, {"site": "O1", "mean": -2.75, "tensor": [[-2.31, -1.08, 0.04], [-1.08, -2.31, 0.04], [0.23, 0.23, -3.62]]}, {"site": "O2", "mean": -2.94, "tensor": [[-2.9, -1.69, -0.54], [-1.69, -2.9, -0.54], [-0.76, -0.76, -3.02]]}, {"site": "O3", "mean": -3.15, "tensor": [[-3.33, -2.18, 0.37], [-2.18, -3.33, 0.37], [0.18, 0.18, -2.78]]}]}, "ground_state": {"method": "r²SCAN+U", "program": "dft", "energy_above_hull_meV_per_atom": 10, "magnetic_order": "ferromagnetic"}, "notes_on_the_results": {"notes": ["Where the gap without exact exchange is narrow or closed, as it is here, HSE06's electronic permittivity can be far off."]}, "run_times": {"this_property": ["HSE06 single point (18 atoms, 75 k-points, spin-polarised): 3.5 min on 16 vCPUs (Intel Xeon).", "HSE06 DFPT permittivity and Born charges with their ground state (18 atoms, 75 k-points, further k-points of its own for the field's response, spin-polarised): 4.0 min on 32 vCPUs (AMD EPYC).", "Together these used 3.0 vCPU-hours."]}}